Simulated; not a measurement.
{"formula": "RaMn2Cm2O7", "space_group": "I4/mmm", "property": "band gap", "method": {"name": "HSE06, without phonons or spin–orbit coupling", "program": "dft", "known_error": "In our tests HSE06 left no gap in two magnets that are measured to have one of about 1 eV or more."}, "notes": ["The calculation keeps the crystal's symmetry, so it could miss a gap that needs orbitals or charges to order, or atoms to pair.", "The remaining notes are on the crystal's structure and ground state.", "Nearly all the compounds of Cm and Ra from which the hull is built are copies of like elements' compounds, so a missing competing phase is likelier than usual.", "r²SCAN+U can choose the wrong magnetic order, or give one to a crystal that really has none."], "caution": "The crystal's structure or ground state is in some doubt; see the notes after the results.", "structure": {"cell": {"a": 3.944, "c": 20.395}, "sites": [["Ra", "2a", 0, 0, 0], ["Mn", "4e", 0, 0, 0.3977], ["Cm", "4e", 0, 0, 0.1827], ["O", "2b", 0, 0, 0.5], ["O", "4e", 0, 0, 0.293], ["O", "8g", 0, 0.5, 0.1107]], "relaxed_in": "r²SCAN+U (U = 1.7 eV on Mn)", "starting_structure": "a guess, made by putting other elements into another crystal's structure, with its cell estimated from like compounds, by learned potentials and a fit to DFT's volumes"}, "values": {"band_gap_eV": 0.0, "sizes_of_the_largest_moments_within_atomic_spheres_μB": {"Cm": 6.32, "Mn": 3.52}}, "ground_state": {"method": "r²SCAN+U", "program": "dft", "energy_above_hull_meV_per_atom": 21, "band_gap_eV": 0.0, "band_gap_with_spin_orbit_eV": 0.0, "magnetic_order": "antiferromagnetic", "kind_of_order_is_decided_in_this_method": false}, "notes_on_the_results": {"notes": ["The remaining notes are on the crystal's structure and ground state.", "The crystal comes out as a metal with its U, which suits insulators: a U favours moments, and an order of charges or orbitals that would open a gap can be missed."]}, "run_times": {"this_property": ["HSE06 single point with band energies, 2 runs (24 atoms, 25 k-points, bands at 2 k-points, spin-polarised): 4.5 to 6.2 min each on 32 vCPUs (Intel Xeon).", "PBEsol+U single point, 3 runs (24 atoms, 16 k-points, spin-polarised): 23 to 35 s each on 4 vCPUs (Intel Xeon), summing to 90 s.", "PBEsol+U search for the lowest filling of the orbitals (24 atoms, 16 k-points, spin-polarised, light settings): 3.0 min on 4 vCPUs (Intel Xeon).", "Together these used 6.0 vCPU-hours."]}}